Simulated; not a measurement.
{"formula": "Sr2Ca(BO3)2", "space_group": "R-3m", "property": "self-trapping of a carrier as a small polaron", "of": {"carrier": "electron"}, "method": {"name": "r²SCAN supercell at one k-point, searched from several distortions in PBEsol, with the carrier's self-interaction avoided by taking its energy from an orbital of the distorted, neutral cell and its forces from a run with a twentieth of it, and corrected for the cell's size", "program": "VASP 6.6.1, with our DFT code for the permittivities, and pydefect 0.10.1 for the correction", "known_error": "In 34 cases in oxides and halides, of which only three were free holes, it agreed with measurement on whether a carrier traps itself."}, "notes": ["The remaining notes are on the crystal's structure and ground state.", "The gap in r²SCAN is typically 20 to 30% too narrow, by our tests."], "caution": "Some of these results are doubtful; see the notes after them.", "structure": {"cell": {"a": 5.293, "c": 17.506}, "sites": [["Sr", "6c", 0, 0, 0.2103], ["Ca", "3a", 0, 0, 0], ["B", "6c", 0, 0, 0.4224], ["O", "18h", 0.1504, 0.8496, 0.5773]], "relaxed_in": "r²SCAN", "starting_structure": "a calculated one from the Open Quantum Materials Database"}, "values": {"trapping_energy_eV": null}, "ground_state": {"method": "r²SCAN", "program": "our DFT code", "energy_above_hull_meV_per_atom": 30, "magnetic_order": "none"}, "notes_on_the_results": {"notes": ["The perfect crystal gains by a distortion that a defect or a carrier set off in another calculation, so it is probably unstable at 0 K, and these numbers are for the undistorted form.", "The supercell has 66 atoms, and its images lie 10.0 Å apart. In that cell, at one mean-value k-point, away from Γ, VASP relaxed three starting distortions with PBEsol, and then with r²SCAN the lowest that stayed localised. In r²SCAN, at that k-point, the undistorted cell's lowest empty orbital is 49% on O, 37% on Sr and 14% on Ca, counting only what lies within spheres about the atoms, which would miss much of it if it is s-like. The electron's level is the energy of the lowest empty orbital of the distorted, neutral cell.", "The numbers below aren't settled, and the electron may not be trapped at all, since it is spread over many atoms, and bound only by the correction for the cell's size.", "The electron traps itself, and gains 0.26 eV over a free one at the conduction-band bottom. Its level lies 2.14 eV below that edge, and the distortion costs 1.88 eV of that.", "23% of its orbital is on one B, with 46% in all on three O and 14% on one Sr nearby. The B's 3 bonds to O, of 1.38 Å, lengthen by 0.06 Å. The B moves 0.31 Å out of the plane of those three.", "These energies already include pydefect's correction for the cell's small size, mostly for the ions' polarisation beyond it. It lowers the electron's energy by 0.50 eV and deepens its level by 1.01 eV, but those parts depend on the supercell, and only the totals belong to the crystal. The correction uses a high-frequency permittivity of 2.8 to 3.1 by axis, and a static permittivity of 8.8 to 12.8 by axis.", "Starting from a distortion around Ca didn't leave the electron there in PBEsol. The conduction-band bottom hardly lies on B, so a better functional would move it and the trapped level differently, and the energy is less certain than usual.", "Hopping barrier: not settled, since at a hop's midpoint the carrier spreads too far for this cell to show whether it is still bound.", "The remaining notes are on the crystal's structure and ground state.", "Another structure of this formula, one from OQMD in space group C2/m, lies 27 meV per atom below the crystal."]}, "run_times": {"this_property": ["Our DFT code, r²SCAN single point (11 atoms, 108 k-points): 6 s on 4 vCPUs (AMD EPYC).", "Our DFT code, r²SCAN DFPT Γ-point phonons, permittivity and Born charges with their ground state (11 atoms, 108 k-points, further k-points of its own for the field's response): 19 s on 16 vCPUs (AMD EPYC).", "pydefect, finite-size charge corrections, 3 runs: 4 to 5 s each on 4 vCPUs (AMD EPYC), summing to 13 s."]}}